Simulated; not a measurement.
{"material": "amorphous SiO₂/largely crystalline HfO₂ with an oxide layer of 75% Sc and 25% Zr", "family": "dipole layers between amorphous silica and largely crystalline hafnia", "design": {"dopant": "Sc", "codopant": "Zr", "share": 25}, "added_cations_1e14_per_cm2": {"Sc": 5.44, "Zr": 1.81}, "method": "Learned potentials made this structure. NEP89 quenched the two films, and PET-MAD relaxed them, and then, with every mass set to 25 u, melted the middle of the stack at 5000 K, held it at 3200 K for 4.5 ps, cooled it to 1400 K in 9 ps and then to 100 K, and relaxed it. r²SCAN at 500 eV (PAW, Γ point, dipole correction) then relaxed it for up to 12 steps, towards 0.12 eV/Å. Atoms tagged 0 stayed where the potentials put them, and those tagged 2 moved as one body. The undoped stacks' and crystalline oxides' values were calculated beforehand in the DFT code, with the same PAW files. A threshold shift is the vacuum step of a blank, which is the same stack with a layer of HfO₂, less this stack's.", "check_against_measurements": "This method missed its check: for six elements, differences between mean shifts were 0.32 V off, where 0.25 was allowed and predicting no change gives 0.44. That supports a large change's direction, and not its size. The other quantities are unchecked. Measured with Sc alone, in other stacks: −0.05 V for a whole film of its oxide, with fixed charge taken out (Adachi et al., ECS Transactions 11(4), 157, 2007). No measured shift was compared for Zr.", "limits": "There is no silicon channel, gate metal or fixed charge, and the layer was put at the interface by hand. The potentials have no explicit long-range electrostatics. PET-MAD's energies favour large dipoles more than r²SCAN's do, so it probably exaggerates differences between layers. The slab's free faces can set its gap. The melt's height is fixed by an assumed volume for each oxide, which the added thickness mostly repeats.", "note": "This is one small glass. Its step scatters from glass to glass by 0.6 to 1.2 V, depending on the layer, so only the mean of many is a prediction. A state's shares are as the DFT code divides it among the atoms, and another division would give other shares.", "zero_of_the_shifts": "The blank only adds HfO₂ to HfO₂, which should shift nothing, yet its vacuum step lies 0.26 ± 0.05 V from that of the stack with no layer, for an unknown cause. So the zero of these shifts is unsure by about that much, and those from the blank were mostly more negative than the measured ones. This layer's mean shift is negative from the blank and positive from the stack with no layer, so the calculation doesn't show which way it moves a threshold.", "threshold_shift_of_all_cells_V": {"mean": -0.124, "standard_error": 0.065, "cells": 127, "mean_from_the_stack_with_no_layer": 0.14}, "r2SCAN": {"vacuum_step_hafnia_less_silica_eV": -0.817, "slab_gap_eV": 3.696, "highest_filled_state_shares": {"O": 0.95, "Si": 0.0, "Hf": 0.05, "Sc": 0.0, "Zr": 0.0}, "lowest_empty_state_shares": {"O": 0.39, "Si": 0.01, "Hf": 0.34, "Sc": 0.24, "Zr": 0.02}, "threshold_shift_V": -0.828, "largest_force_left_eV_per_angstrom": 0.094, "dopants": {"Sc": {"effective_coordination_number": 5.17, "oxygen_bond_angstrom": 2.087, "share_of_its_oxygens_on_Si": 0.26, "share_of_its_oxygens_on_Hf": 0.61}, "Zr": {"effective_coordination_number": 4.67, "oxygen_bond_angstrom": 2.041, "share_of_its_oxygens_on_Si": 0.6, "share_of_its_oxygens_on_Hf": 0.4}}, "Si_O_Si_bridges": 43, "oxygens_on_one_Si": 10, "O_O_bonds": 0}, "structure_from_the_learned_potentials": {"cell_angstrom": [10.5, 10.5, 29.0], "elements": "O Si Si O O Si Si O O Si O O Si O O O O O Si O O O O O O O O O Si O O Si O O O Si Si O O O Si O O O Si O O Si O O Si Si Si O Si O O O O Si O O Si Si Si O Si Si O O O O O O Hf O Hf Hf O O O O Hf Hf O Hf O O O O O O Hf Hf O O Hf Hf O O Hf O O Hf Hf O O O O Hf Hf O O Hf O O Hf O O O O O Hf O O Hf O Hf O Hf O O O O Hf O O O Hf O O O O Hf O O O Sc O O Zr O O Sc O O Sc Sc Zr O O O Sc Sc O", "tags": "011101000001011010001111010101010000000011110111101000111001010111011001112211222121221112221211221122122221111211211122121212111222221211221121111111111111111111111", "positions_angstrom": [[0.079, 10.281, 7.78], [9.904, 2.612, 10.349], [7.093, 6.674, 12.485], [0.691, 3.527, 9.899], [1.404, 2.57, 7.576], [6.952, 3.052, 9.231], [5.028, 10.358, 7.144], [2.867, 2.865, 5.466], [10.083, 4.404, 7.799], [9.795, 4.608, 6.188], [2.537, 8.238, 8.548], [8.477, 3.093, 9.772], [1.362, 2.436, 5.954], [3.074, 10.064, 13.514], [4.176, 0.238, 11.076], [9.0, 10.304, 5.621], [5.88, 6.347, 11.44], [5.268, 10.115, 8.723], [1.043, 3.939, 8.376], [8.203, 4.44, 5.837], [8.566, 9.357, 9.595], [10.137, 4.875, 15.116], [5.582, 2.282, 14.265], [0.609, 9.049, 10.03], [4.459, 1.349, 6.84], [2.421, 0.493, 16.021], [0.972, 0.906, 5.564], [6.727, 10.218, 11.131], [0.024, 10.211, 6.142], [1.031, 5.46, 12.851], [4.045, 9.175, 6.611], [3.077, 0.574, 12.232], [6.815, 3.069, 7.62], [0.403, 8.743, 5.621], [2.076, 5.134, 7.981], [9.358, 0.05, 8.832], [3.682, 5.298, 8.203], [0.218, 3.483, 5.427], [10.279, 6.094, 5.738], [7.656, 1.917, 5.501], [5.238, 4.992, 10.825], [0.89, 8.18, 12.441], [7.868, 7.983, 11.89], [6.377, 6.904, 13.923], [0.621, 7.326, 6.361], [3.982, 5.313, 9.819], [9.934, 2.689, 11.963], [5.548, 0.341, 10.174], [9.52, 10.014, 11.886], [2.228, 7.192, 6.15], [0.554, 9.504, 11.571], [4.264, 2.882, 6.312], [7.805, 0.562, 6.366], [8.265, 0.832, 7.911], [2.143, 9.86, 14.849], [6.042, 1.847, 9.844], [6.348, 4.408, 9.824], [6.435, 10.212, 6.362], [4.238, 3.925, 7.569], [1.709, 6.779, 12.111], [4.31, 6.599, 7.449], [1.466, 6.668, 10.45], [3.308, 7.849, 7.159], [4.469, 3.102, 13.374], [1.168, 7.752, 9.243], [10.027, 1.092, 9.862], [7.058, 3.302, 6.049], [8.126, 9.389, 11.176], [3.194, 7.01, 12.733], [5.545, 3.432, 5.432], [0.199, 7.421, 7.946], [1.524, 0.313, 11.749], [7.143, 10.336, 19.102], [8.666, 2.922, 14.164], [4.162, 3.853, 22.047], [0.28, 3.856, 23.521], [5.674, 9.04, 19.363], [2.931, 7.492, 17.273], [5.577, 5.608, 21.564], [3.048, 5.602, 21.759], [2.722, 0.351, 23.569], [4.502, 9.133, 17.667], [6.825, 2.102, 23.147], [10.446, 5.544, 19.439], [8.299, 5.603, 21.759], [6.826, 9.101, 23.147], [4.282, 2.231, 17.424], [9.914, 0.398, 19.754], [8.229, 5.518, 12.537], [7.971, 7.351, 23.571], [5.531, 3.856, 23.519], [5.574, 2.106, 21.562], [3.468, 0.334, 18.06], [1.577, 9.1, 23.149], [8.668, 7.405, 15.881], [9.458, 3.843, 19.98], [1.576, 5.602, 23.15], [4.163, 7.353, 22.048], [3.839, 4.088, 14.504], [9.661, 7.384, 19.931], [1.576, 2.102, 23.147], [0.28, 0.355, 23.52], [7.222, 2.138, 16.736], [9.413, 3.853, 22.047], [9.412, 7.354, 22.047], [0.28, 7.357, 23.523], [0.326, 2.106, 21.564], [5.861, 4.845, 17.657], [0.903, 2.612, 14.438], [8.339, 0.594, 17.775], [3.069, 3.678, 18.316], [3.049, 9.102, 21.759], [9.749, 9.5, 17.542], [5.204, 5.723, 19.369], [7.972, 0.351, 23.57], [4.302, 3.96, 19.895], [6.685, 6.446, 16.502], [1.896, 1.697, 18.441], [2.721, 7.349, 23.572], [3.048, 2.104, 21.758], [3.463, 5.722, 18.134], [8.298, 9.103, 21.759], [10.315, 6.395, 16.41], [2.722, 3.852, 23.573], [4.352, 7.448, 19.947], [9.412, 0.353, 22.046], [4.301, 0.133, 19.818], [0.257, 2.321, 19.524], [2.049, 9.247, 18.377], [4.161, 0.353, 22.046], [5.53, 0.357, 23.52], [0.327, 5.607, 21.565], [8.298, 2.104, 21.757], [5.53, 7.356, 23.522], [0.216, 9.004, 19.208], [0.326, 9.106, 21.563], [1.83, 3.696, 16.642], [0.909, 7.004, 18.139], [6.827, 5.602, 23.149], [5.577, 9.106, 21.564], [4.798, 6.969, 16.026], [9.675, 1.058, 15.759], [7.972, 3.852, 23.572], [0.955, 1.885, 16.306], [6.506, 7.215, 18.46], [1.799, 6.341, 15.839], [9.436, 5.182, 17.674], [8.704, 3.48, 16.149], [1.419, 4.09, 19.414], [4.946, 3.964, 12.058], [4.508, 7.846, 14.163], [5.459, 9.496, 14.208], [8.228, 10.468, 13.932], [9.764, 1.267, 13.677], [0.567, 9.822, 14.538], [7.205, 4.701, 15.652], [1.91, 4.566, 14.802], [5.687, 3.316, 16.241], [9.649, 4.36, 13.182], [7.425, 10.002, 16.373], [9.824, 2.335, 17.74], [2.86, 8.546, 15.451], [9.128, 9.421, 15.456], [6.568, 0.463, 14.804], [3.35, 2.071, 12.751]]}, "structure_after_r2SCAN": {"cell_angstrom": [10.5, 10.5, 29.0], "elements": "O Si Si O O Si Si O O Si O O Si O O O O O Si O O O O O O O O O Si O O Si O O O Si Si O O O Si O O O Si O O Si O O Si Si Si O Si O O O O Si O O Si Si Si O Si Si O O O O O O Hf O Hf Hf O O O O Hf Hf O Hf O O O O O O Hf Hf O O Hf Hf O O Hf O O Hf Hf O O O O Hf Hf O O Hf O O Hf O O O O O Hf O O Hf O Hf O Hf O O O O Hf O O O Hf O O O O Hf O O O Sc O O Zr O O Sc O O Sc Sc Zr O O O Sc Sc O", "tags": "011101000001011010001111010101010000000011110111101000111001010111011001112211222121221112221211221122122221111211211122121212111222221211221121111111111111111111111", "positions_angstrom": [[0.079, 10.281, 7.78], [9.847, 2.666, 10.3], [6.918, 6.857, 12.481], [0.673, 3.546, 9.895], [1.404, 2.57, 7.576], [6.898, 3.144, 9.224], [5.028, 10.358, 7.144], [2.867, 2.865, 5.466], [10.083, 4.404, 7.799], [9.795, 4.608, 6.188], [2.537, 8.238, 8.548], [8.428, 3.162, 9.728], [1.362, 2.436, 5.954], [2.91, 10.358, 13.418], [4.102, 0.393, 11.006], [9.0, 10.304, 5.621], [5.778, 6.53, 11.361], [5.268, 10.115, 8.723], [1.043, 3.939, 8.376], [8.203, 4.44, 5.837], [8.514, 9.385, 9.592], [9.85, 5.144, 14.977], [5.298, 2.49, 14.175], [0.545, 9.125, 9.974], [4.459, 1.349, 6.84], [2.116, 0.83, 15.84], [0.972, 0.906, 5.564], [6.667, 10.352, 11.078], [0.024, 10.211, 6.142], [0.85, 5.624, 12.776], [4.045, 9.175, 6.611], [2.951, 0.792, 12.084], [6.815, 3.069, 7.62], [0.403, 8.743, 5.621], [2.076, 5.134, 7.981], [9.358, 0.05, 8.832], [3.682, 5.298, 8.203], [0.218, 3.483, 5.427], [10.279, 6.094, 5.738], [7.656, 1.917, 5.501], [5.204, 5.136, 10.785], [0.791, 8.327, 12.393], [7.756, 8.142, 11.931], [6.136, 7.13, 13.877], [0.621, 7.326, 6.361], [3.927, 5.371, 9.805], [9.794, 2.781, 11.9], [5.485, 0.443, 10.128], [9.441, 10.138, 11.826], [2.228, 7.192, 6.15], [0.471, 9.64, 11.504], [4.264, 2.882, 6.312], [7.805, 0.562, 6.366], [8.265, 0.832, 7.911], [1.886, 10.179, 14.687], [5.953, 1.955, 9.803], [6.321, 4.524, 9.799], [6.435, 10.212, 6.362], [4.238, 3.925, 7.569], [1.575, 6.912, 12.062], [4.31, 6.599, 7.449], [1.377, 6.741, 10.423], [3.308, 7.849, 7.159], [4.237, 3.324, 13.264], [1.138, 7.82, 9.224], [9.987, 1.149, 9.821], [7.058, 3.302, 6.049], [8.045, 9.504, 11.162], [3.058, 7.14, 12.663], [5.545, 3.432, 5.432], [0.199, 7.421, 7.946], [1.442, 0.452, 11.558], [6.788, 10.672, 18.888], [8.407, 3.125, 14.048], [3.767, 4.226, 21.829], [-0.115, 4.229, 23.304], [5.317, 9.391, 19.156], [2.61, 7.827, 17.13], [5.182, 5.981, 21.346], [2.653, 5.976, 21.541], [2.327, 0.725, 23.352], [4.176, 9.516, 17.455], [6.431, 2.476, 22.93], [10.068, 5.9, 19.244], [7.904, 5.977, 21.542], [6.432, 9.475, 22.93], [3.933, 2.571, 17.265], [9.526, 0.755, 19.511], [8.021, 5.678, 12.53], [7.576, 7.725, 23.354], [5.136, 4.229, 23.302], [5.18, 2.479, 21.344], [3.121, 0.683, 17.877], [1.182, 9.474, 22.931], [8.379, 7.675, 15.684], [9.072, 4.203, 19.766], [1.181, 5.975, 22.932], [3.768, 7.727, 21.831], [3.578, 4.306, 14.376], [9.282, 7.741, 19.721], [1.181, 2.476, 22.93], [-0.114, 0.729, 23.303], [6.921, 2.406, 16.559], [9.019, 4.226, 21.83], [9.018, 7.728, 21.83], [-0.115, 7.731, 23.306], [-0.069, 2.48, 21.346], [5.553, 5.165, 17.484], [0.617, 2.924, 14.29], [8.044, 0.9, 17.597], [2.712, 4.022, 18.161], [2.654, 9.475, 21.542], [9.419, 9.762, 17.367], [4.866, 6.079, 19.162], [7.577, 0.725, 23.352], [3.95, 4.325, 19.708], [6.392, 6.736, 16.318], [1.53, 2.029, 18.261], [2.326, 7.723, 23.354], [2.653, 2.478, 21.541], [3.134, 6.028, 17.925], [7.903, 9.477, 21.542], [10.02, 6.687, 16.227], [2.327, 4.226, 23.355], [3.957, 7.802, 19.702], [9.017, 0.727, 21.828], [3.942, 0.49, 19.626], [-0.12, 2.69, 19.319], [1.706, 9.579, 18.186], [3.767, 0.727, 21.829], [5.135, 0.731, 23.302], [-0.068, 5.981, 21.347], [7.904, 2.478, 21.54], [5.135, 7.73, 23.305], [-0.126, 9.336, 19.027], [-0.068, 9.48, 21.346], [1.495, 4.035, 16.492], [0.584, 7.317, 17.972], [6.432, 5.975, 22.931], [5.182, 9.48, 21.347], [4.498, 7.289, 15.91], [9.431, 1.257, 15.646], [7.577, 4.225, 23.354], [0.646, 2.211, 16.15], [6.158, 7.57, 18.267], [1.504, 6.666, 15.671], [9.057, 5.538, 17.482], [8.368, 3.81, 15.998], [1.043, 4.444, 19.226], [4.891, 4.148, 12.026], [4.263, 8.135, 14.063], [5.276, 9.742, 14.012], [7.997, 10.704, 13.747], [9.547, 1.449, 13.564], [0.331, 10.161, 14.282], [6.864, 4.965, 15.477], [1.669, 4.874, 14.678], [5.366, 3.583, 16.103], [9.46, 4.493, 13.08], [7.157, 10.274, 16.187], [9.482, 2.711, 17.528], [2.564, 8.857, 15.302], [8.844, 9.671, 15.299], [6.34, 0.732, 14.627], [3.152, 2.321, 12.541]]}, "run_times": ["melt and quench of 2 cells with the learned potential PET-MAD, 64 runs (165 atoms): 1,986 to 4,777 s each on 4 vCPUs (AMD EPYC, Intel Xeon).", "r²SCAN relaxation, 128 runs (165 atoms): 116 to 967 s each on 16 vCPUs (AMD EPYC, Intel Xeon).", "HSE06 single point, 4 runs (165 atoms): 430 to 681 s each on 16 vCPUs (AMD EPYC)."]}